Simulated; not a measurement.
{"material": "amorphous Ba₂Y₂O₅ on InP", "family": "amorphous insulators on silicon, germanium and other cubic channels", "design": {"channel": "InP", "host": "Y", "guest": "Ba", "share": 0.5, "nitrogen": 0}, "what": "one periodic stack of amorphous Ba₂Y₂O₅ and InP(001), with two interfaces", "formula": "Ba28In48Y28O82P40", "method": "A stack is periodic, with two abrupt interfaces on InP(001), and has no native oxide, interlayer, hydrogen or fixed charge. Both of the channel's faces end in In. The insulator has just enough extra anions to take the electrons of the faces' cut bonds. The insulator was melted and quenched between the faces by the learned potential PET-MAD, with every mass set to 25 u, under restraints that keep the channel whole, its back bonds free of anions, the anions apart and the film unpolarised. Then r²SCAN relaxed it for up to about eight steps at one k-point, with the channel's inner planes held, and lined up the two sides by the potentials at their atoms. The insulator's edges are medians over 6 cells of the glass alone, which PET-MAD quenched and r²SCAN relaxed. They are from PBE0 with 1/ε∞ of exact exchange, in one snapshot of PET-MAD's zero-point and 300 K vibrations. The channel's edges are HSE06's at r²SCAN's lattice, with the valence edge raised as spin–orbit coupling raises r²SCAN's. The code is our DFT code, but for the channel's lattice and spin–orbit shift and the glass's ε∞, which are VASP's.", "check_against_measurements": {"summary": "This method failed its check, against internal photoemission from one group on 12 channels and photoemission from seven groups on silicon. Between channels, a change in the insulator's conduction edge over the channel's valence edge was 0.68 eV off (root mean square), where 0.5 was allowed and predicting no change gives 0.70. A change of insulator was 0.69 eV off for electrons, against 0.64, and 0.87 for holes, against 0.92. Without silica, both were about twice as far off as predicting no change. Against internal photoemission, the conduction edges of insulators other than silica lay 0.5 eV too low on silicon, on average, and 0.5 eV too high on germanium. Barriers for holes were 0.7 eV too high on average, and Al₂O₃'s and HfO₂'s on silicon 0.9 to 2.3 eV too high. Nine of the alloy channels weren't compared, SiGe among them. The channel's gap, which the barrier for electrons subtracts, is unchecked, as are the density, the permittivity and the bonds.", "properties": {}}, "caveats": ["The potential feels no long-range field, and it sets where the ions near the interface end up, and so the interface's dipole. Melting eight pairs again in r²SCAN moved their mean barriers by up to 0.7 eV, and the standard errors leave that out.", "A stack has a gap if r²SCAN gives it over 0.3 eV at its one k-point. The others are averaged in, and the mean is unsound if they are the majority.", "By our own rule, a cell is partly crystallised if its cations' strongest Bragg peak is over half a perfect crystal's. Glassy ones have 0.15 to 0.4 of it, and some lie between.", "The hybrid's gaps of these glasses can miss those of real films by about 2 eV either way. Silica's is 9.9 eV against a measured 8.9 (Afanas'ev and Stesmans, 2000)."], "this_stack": {"electron_barrier_ev": 1.593, "hole_barrier_ev": 1.59, "r2scan_gap_at_one_k_point_ev": 1.823}, "mean_of_all_stacks": {"electron_barrier_ev": 1.801, "hole_barrier_ev": 1.383, "percent_with_a_gap": 100.0}, "partly_crystallised": false, "strongest_bragg_peak_of_the_cations": 0.202, "mean_atom_of_the_channel_faces": {"bonds_to_insulator_anions": 2.125, "bonds_to_insulator_cations": 0.062, "bonds_along_the_face": 0.0, "share_with_under_four_bonds": 0.0}, "largest_force_left_ev_angstrom": 0.372, "quench_ps": 13.8, "structure_from_learned_potential": {"lattice_angstrom": [[11.81, 0.0, 0.0], [0.0, 11.81, 0.0], [0.0, 0.0, 38.1]], "sites_fractional": [["In", 0.0179, 0.9977, 0.3813], ["In", 0.2269, 0.2275, 0.3862], ["In", 0.967, 0.4765, 0.3862], ["In", 0.2955, 0.7889, 0.3896], ["In", 0.5054, 0.0185, 0.3896], ["In", 0.736, 0.2513, 0.3896], ["In", 0.5135, 0.5125, 0.3835], ["In", 0.7411, 0.7121, 0.3899], ["P", 0.1216, 0.3751, 0.3508], ["P", 0.3753, 0.1294, 0.3484], ["P", 0.141, 0.8674, 0.3471], ["P", 0.376, 0.6339, 0.3491], ["P", 0.6286, 0.376, 0.3469], ["P", 0.8709, 0.1238, 0.3515], ["P", 0.6319, 0.8754, 0.3545], ["P", 0.8714, 0.6199, 0.3466], ["In", 0.9965, 0.2479, 0.3107], ["In", 0.2539, 0.002, 0.3089], ["In", 0.0023, 0.7499, 0.3101], ["In", 0.2503, 0.5031, 0.311], ["In", 0.5001, 0.2522, 0.3096], ["In", 0.7487, 0.9981, 0.3114], ["In", 0.5054, 0.7561, 0.311], ["In", 0.749, 0.4985, 0.3077], ["P", 0.125, 0.125, 0.2712], ["P", 0.375, 0.375, 0.2712], ["P", 0.125, 0.625, 0.2712], ["P", 0.375, 0.875, 0.2712], ["P", 0.625, 0.125, 0.2712], ["P", 0.875, 0.375, 0.2712], ["P", 0.625, 0.625, 0.2712], ["P", 0.875, 0.875, 0.2712], ["In", 0.0, 0.0, 0.2325], ["In", 0.25, 0.25, 0.2325], ["In", 0.0, 0.5, 0.2325], ["In", 0.25, 0.75, 0.2325], ["In", 0.5, 0.0, 0.2325], ["In", 0.75, 0.25, 0.2325], ["In", 0.5, 0.5, 0.2325], ["In", 0.75, 0.75, 0.2325], ["P", 0.125, 0.375, 0.1937], ["P", 0.375, 0.125, 0.1937], ["P", 0.125, 0.875, 0.1937], ["P", 0.375, 0.625, 0.1937], ["P", 0.625, 0.375, 0.1937], ["P", 0.875, 0.125, 0.1937], ["P", 0.625, 0.875, 0.1937], ["P", 0.875, 0.625, 0.1937], ["In", 0.0, 0.25, 0.155], ["In", 0.25, 0.0, 0.155], ["In", 0.0, 0.75, 0.155], ["In", 0.25, 0.5, 0.155], ["In", 0.5, 0.25, 0.155], ["In", 0.75, 0.0, 0.155], ["In", 0.5, 0.75, 0.155], ["In", 0.75, 0.5, 0.155], ["P", 0.125, 0.125, 0.1162], ["P", 0.375, 0.375, 0.1162], ["P", 0.125, 0.625, 0.1162], ["P", 0.375, 0.875, 0.1162], ["P", 0.625, 0.125, 0.1162], ["P", 0.875, 0.375, 0.1162], ["P", 0.625, 0.625, 0.1162], ["P", 0.875, 0.875, 0.1162], ["In", 0.992, 0.0066, 0.0783], ["In", 0.2424, 0.2591, 0.0796], ["In", 0.0025, 0.4967, 0.0771], ["In", 0.2554, 0.7428, 0.0773], ["In", 0.5067, 0.9952, 0.0781], ["In", 0.7524, 0.2471, 0.0749], ["In", 0.498, 0.502, 0.0737], ["In", 0.7487, 0.7511, 0.078], ["P", 0.1189, 0.3654, 0.036], ["P", 0.3846, 0.1419, 0.0468], ["P", 0.1352, 0.8882, 0.0452], ["P", 0.3582, 0.6168, 0.0318], ["P", 0.6378, 0.3797, 0.0337], ["P", 0.87, 0.1139, 0.0331], ["P", 0.616, 0.8631, 0.0373], ["P", 0.8889, 0.6368, 0.0407], ["In", 0.0258, 0.2145, 0.9957], ["In", 0.2627, 0.0188, 0.011], ["In", 0.0166, 0.7766, 0.0056], ["In", 0.2408, 0.4692, 0.9909], ["In", 0.4839, 0.2608, 0.0027], ["In", 0.7602, 0.956, 0.9974], ["In", 0.4806, 0.7528, 0.995], ["In", 0.7509, 0.5418, 0.0003], ["O", 0.9743, 0.5839, 0.6933], ["O", 0.5937, 0.9511, 0.8015], ["Ba", 0.9004, 0.3227, 0.8221], ["O", 0.0003, 0.2263, 0.6895], ["Y", 0.6904, 0.2463, 0.754], ["Ba", 0.5862, 0.9527, 0.7322], ["O", 0.1622, 0.9043, 0.4739], ["O", 0.603, 0.3826, 0.9095], ["O", 0.5181, 0.4826, 0.5662], ["O", 0.7945, 0.4489, 0.624], ["Ba", 0.3675, 0.8226, 0.4831], ["Ba", 0.3066, 0.1565, 0.7605], ["Ba", 0.622, 0.0934, 0.5061], ["O", 0.2629, 0.4932, 0.6987], ["O", 0.1583, 0.4708, 0.9431], ["Ba", 0.2055, 0.6558, 0.9065], ["O", 0.815, 0.9057, 0.8395], ["Y", 0.4893, 0.9781, 0.9414], ["Y", 0.161, 0.3196, 0.6878], ["Ba", 0.0219, 0.0055, 0.6728], ["O", 0.1647, 0.6667, 0.6342], ["Y", 0.7548, 0.5599, 0.8637], ["O", 0.3932, 0.3879, 0.9744], ["Ba", 0.2872, 0.4716, 0.614], ["Ba", 0.986, 0.3583, 0.5877], ["Ba", 0.4484, 0.4684, 0.8469], ["O", 0.7339, 0.133, 0.8858], ["Y", 0.5339, 0.4612, 0.511], ["O", 0.7946, 0.7559, 0.8933], ["O", 0.2694, 0.2489, 0.438], ["O", 0.6147, 0.1407, 0.4158], ["O", 0.4567, 0.2432, 0.8555], ["Y", 0.7358, 0.9489, 0.8921], ["Ba", 0.4861, 0.5587, 0.6898], ["O", 0.8516, 0.0649, 0.4908], ["O", 0.9589, 0.8948, 0.4194], ["O", 0.1486, 0.3255, 0.7487], ["O", 0.0559, 0.8987, 0.8739], ["Ba", 0.2485, 0.4916, 0.4397], ["O", 0.1868, 0.3913, 0.5613], ["O", 0.2107, 0.9601, 0.6374], ["O", 0.9478, 0.283, 0.9531], ["O", 0.1169, 0.1084, 0.4104], ["Y", 0.0843, 0.9837, 0.8242], ["O", 0.3696, 0.3827, 0.4925], ["O", 0.3785, 0.9233, 0.4152], ["Y", 0.9805, 0.1893, 0.7459], ["Y", 0.612, 0.4608, 0.6144], ["Ba", 0.4928, 0.6997, 0.5673], ["O", 0.0399, 0.8348, 0.7967], ["Y", 0.9023, 0.7106, 0.9358], ["Y", 0.4925, 0.7401, 0.8872], ["O", 0.1534, 0.1085, 0.9774], ["Y", 0.4965, 0.2443, 0.6875], ["Y", 0.0571, 0.7623, 0.4452], ["Ba", 0.8584, 0.4006, 0.6884], ["O", 0.5076, 0.1646, 0.9588], ["Ba", 0.3775, 0.7449, 0.7915], ["O", 0.0103, 0.8236, 0.5812], ["Y", 0.5169, 0.495, 0.9441], ["O", 0.8514, 0.5429, 0.9548], ["O", 0.8771, 0.8431, 0.9781], ["O", 0.3458, 0.7631, 0.8568], ["Ba", 0.9343, 0.6305, 0.6261], ["O", 0.2923, 0.7535, 0.5619], ["O", 0.5975, 0.2982, 0.4896], ["O", 0.7927, 0.7274, 0.4413], ["O", 0.437, 0.4079, 0.4171], ["O", 0.1054, 0.3967, 0.6394], ["Y", 0.9737, 0.4405, 0.9254], ["O", 0.9932, 0.6278, 0.8912], ["O", 0.5065, 0.0714, 0.6701], ["O", 0.24, 0.7126, 0.4348], ["O", 0.8018, 0.1094, 0.741], ["O", 0.1092, 0.0523, 0.7324], ["O", 0.0816, 0.7471, 0.9561], ["O", 0.0844, 0.4009, 0.4866], ["O", 0.9605, 0.556, 0.5641], ["O", 0.3478, 0.0396, 0.909], ["Ba", 0.7701, 0.9498, 0.4428], ["O", 0.9945, 0.7115, 0.4961], ["O", 0.8277, 0.6494, 0.8181], ["Ba", 0.028, 0.965, 0.521], ["O", 0.7012, 0.577, 0.5061], ["O", 0.4159, 0.0933, 0.4764], ["O", 0.7158, 0.1985, 0.8087], ["O", 0.308, 0.2019, 0.6892], ["O", 0.5999, 0.6324, 0.4118], ["O", 0.3671, 0.9154, 0.9829], ["O", 0.4153, 0.5681, 0.9052], ["Ba", 0.921, 0.7191, 0.7521], ["Y", 0.1716, 0.8864, 0.7481], ["Y", 0.4581, 0.2652, 0.4528], ["O", 0.4854, 0.7826, 0.9427], ["Y", 0.1385, 0.6535, 0.691], ["O", 0.5947, 0.6564, 0.8463], ["O", 0.9692, 0.1153, 0.8026], ["O", 0.2475, 0.9851, 0.7989], ["Y", 0.2387, 0.4931, 0.7548], ["O", 0.52, 0.1737, 0.7411], ["Y", 0.6778, 0.7883, 0.8069], ["Ba", 0.8479, 0.7165, 0.5408], ["O", 0.6237, 0.3822, 0.7141], ["O", 0.0677, 0.822, 0.7044], ["O", 0.5571, 0.623, 0.6305], ["Y", 0.2437, 0.0641, 0.4568], ["Y", 0.6383, 0.2631, 0.8588], ["Y", 0.3355, 0.02, 0.6752], ["O", 0.466, 0.6325, 0.4953], ["Ba", 0.8884, 0.5135, 0.4725], ["Ba", 0.9764, 0.2137, 0.459], ["Ba", 0.3546, 0.2455, 0.9166], ["Y", 0.9405, 0.7683, 0.8502], ["Y", 0.2153, 0.3074, 0.5123], ["O", 0.8603, 0.3587, 0.414], ["O", 0.1406, 0.1403, 0.4999], ["O", 0.7802, 0.8658, 0.7641], ["Y", 0.7919, 0.0268, 0.7961], ["O", 0.1994, 0.6733, 0.7492], ["O", 0.867, 0.4141, 0.8803], ["O", 0.3927, 0.5091, 0.782], ["O", 0.0296, 0.579, 0.4249], ["O", 0.5746, 0.713, 0.7634], ["Ba", 0.1642, 0.9509, 0.9298], ["O", 0.6702, 0.4289, 0.832], ["O", 0.6126, 0.862, 0.4891], ["Y", 0.6249, 0.6914, 0.4692], ["O", 0.6922, 0.9952, 0.9494], ["O", 0.6054, 0.6097, 0.9799], ["O", 0.5607, 0.9179, 0.8872], ["O", 0.34, 0.9251, 0.7239], ["Ba", 0.6247, 0.5159, 0.7728], ["Ba", 0.1412, 0.5981, 0.5336], ["Ba", 0.7334, 0.223, 0.9446], ["O", 0.8576, 0.3409, 0.756], ["Y", 0.1786, 0.8163, 0.6025], ["Ba", 0.43, 0.0191, 0.8431], ["O", 0.4836, 0.3861, 0.6482]]}, "structure_after_r2scan": {"lattice_angstrom": [[11.81, 0.0, 0.0], [0.0, 11.81, 0.0], [0.0, 0.0, 38.1]], "sites_fractional": [["In", 0.0304, 0.0081, 0.3815], ["In", 0.2506, 0.2518, 0.3892], ["In", 0.9685, 0.4848, 0.3855], ["In", 0.2981, 0.7941, 0.3894], ["In", 0.5078, 0.0249, 0.3915], ["In", 0.7406, 0.2543, 0.3898], ["In", 0.5032, 0.5034, 0.3825], ["In", 0.7259, 0.7055, 0.3885], ["P", 0.1238, 0.3788, 0.3513], ["P", 0.3779, 0.1324, 0.3494], ["P", 0.1422, 0.8689, 0.347], ["P", 0.3759, 0.6366, 0.3488], ["P", 0.6299, 0.3754, 0.3471], ["P", 0.8742, 0.1253, 0.3518], ["P", 0.6282, 0.8765, 0.3548], ["P", 0.8676, 0.6233, 0.3463], ["In", 0.9997, 0.2503, 0.3114], ["In", 0.2565, 0.0046, 0.3096], ["In", 0.0027, 0.7511, 0.3103], ["In", 0.2502, 0.5045, 0.3112], ["In", 0.501, 0.2518, 0.3097], ["In", 0.7499, 0.9981, 0.3121], ["In", 0.506, 0.7574, 0.3109], ["In", 0.7495, 0.4985, 0.3077], ["P", 0.125, 0.125, 0.2712], ["P", 0.375, 0.375, 0.2712], ["P", 0.125, 0.625, 0.2712], ["P", 0.375, 0.875, 0.2712], ["P", 0.625, 0.125, 0.2712], ["P", 0.875, 0.375, 0.2712], ["P", 0.625, 0.625, 0.2712], ["P", 0.875, 0.875, 0.2712], ["In", 0.0, 0.0, 0.2325], ["In", 0.25, 0.25, 0.2325], ["In", 0.0, 0.5, 0.2325], ["In", 0.25, 0.75, 0.2325], ["In", 0.5, 0.0, 0.2325], ["In", 0.75, 0.25, 0.2325], ["In", 0.5, 0.5, 0.2325], ["In", 0.75, 0.75, 0.2325], ["P", 0.125, 0.375, 0.1937], ["P", 0.375, 0.125, 0.1937], ["P", 0.125, 0.875, 0.1937], ["P", 0.375, 0.625, 0.1937], ["P", 0.625, 0.375, 0.1937], ["P", 0.875, 0.125, 0.1937], ["P", 0.625, 0.875, 0.1937], ["P", 0.875, 0.625, 0.1937], ["In", 0.0, 0.25, 0.155], ["In", 0.25, 0.0, 0.155], ["In", 0.0, 0.75, 0.155], ["In", 0.25, 0.5, 0.155], ["In", 0.5, 0.25, 0.155], ["In", 0.75, 0.0, 0.155], ["In", 0.5, 0.75, 0.155], ["In", 0.75, 0.5, 0.155], ["P", 0.125, 0.125, 0.1162], ["P", 0.375, 0.375, 0.1162], ["P", 0.125, 0.625, 0.1162], ["P", 0.375, 0.875, 0.1162], ["P", 0.625, 0.125, 0.1162], ["P", 0.875, 0.375, 0.1162], ["P", 0.625, 0.625, 0.1162], ["P", 0.875, 0.875, 0.1162], ["In", 0.9906, 0.0076, 0.0783], ["In", 0.2409, 0.2604, 0.0795], ["In", 0.0008, 0.4978, 0.0771], ["In", 0.2548, 0.7431, 0.0773], ["In", 0.5062, 0.9958, 0.078], ["In", 0.7514, 0.248, 0.075], ["In", 0.4973, 0.5021, 0.0734], ["In", 0.7477, 0.7529, 0.0775], ["P", 0.1165, 0.3668, 0.0363], ["P", 0.3856, 0.1448, 0.0473], ["P", 0.1361, 0.8907, 0.046], ["P", 0.3564, 0.6171, 0.0321], ["P", 0.637, 0.3806, 0.034], ["P", 0.868, 0.1154, 0.0338], ["P", 0.6154, 0.866, 0.0368], ["P", 0.8879, 0.6377, 0.0406], ["In", 0.0211, 0.2171, 0.9964], ["In", 0.2623, 0.0229, 0.0117], ["In", 0.0163, 0.7787, 0.0068], ["In", 0.237, 0.4712, 0.991], ["In", 0.4827, 0.2633, 0.0025], ["In", 0.7582, 0.9628, 0.9964], ["In", 0.4782, 0.7553, 0.9955], ["In", 0.746, 0.5435, 0.0008], ["O", 0.9724, 0.585, 0.6954], ["O", 0.5344, 0.8967, 0.7993], ["Ba", 0.8952, 0.2981, 0.8272], ["O", 0.013, 0.2424, 0.692], ["Y", 0.7168, 0.2161, 0.7499], ["Ba", 0.5634, 0.9357, 0.7321], ["O", 0.169, 0.9116, 0.4754], ["O", 0.5785, 0.3834, 0.9088], ["O", 0.5214, 0.492, 0.5684], ["O", 0.7964, 0.4568, 0.6264], ["Ba", 0.3774, 0.8368, 0.4818], ["Ba", 0.3231, 0.1688, 0.765], ["Ba", 0.6338, 0.107, 0.499], ["O", 0.2585, 0.5091, 0.7022], ["O", 0.1561, 0.4764, 0.9432], ["Ba", 0.1988, 0.663, 0.9052], ["O", 0.7896, 0.9034, 0.837], ["Y", 0.4877, 0.9805, 0.9423], ["Y", 0.1753, 0.3309, 0.6883], ["Ba", 0.0003, 0.0141, 0.6788], ["O", 0.1435, 0.6813, 0.6377], ["Y", 0.7554, 0.5449, 0.8623], ["O", 0.3879, 0.3885, 0.9747], ["Ba", 0.2943, 0.4863, 0.6124], ["Ba", 0.9963, 0.3707, 0.589], ["Ba", 0.4524, 0.4659, 0.8496], ["O", 0.733, 0.1416, 0.883], ["Y", 0.5368, 0.4758, 0.5128], ["O", 0.7966, 0.7781, 0.8959], ["O", 0.2555, 0.2631, 0.4439], ["O", 0.624, 0.1416, 0.4162], ["O", 0.448, 0.2319, 0.8485], ["Y", 0.7296, 0.9569, 0.8907], ["Ba", 0.4819, 0.5656, 0.6926], ["O", 0.8523, 0.0813, 0.487], ["O", 0.9745, 0.9113, 0.422], ["O", 0.1585, 0.329, 0.7515], ["O", 0.0519, 0.8958, 0.8763], ["Ba", 0.2378, 0.5039, 0.4391], ["O", 0.1902, 0.4067, 0.5589], ["O", 0.1917, 0.9685, 0.6429], ["O", 0.944, 0.2892, 0.9544], ["O", 0.1334, 0.1189, 0.4083], ["Y", 0.0964, 0.9861, 0.8287], ["O", 0.3717, 0.4022, 0.4913], ["O", 0.3811, 0.9269, 0.4152], ["Y", 0.0102, 0.203, 0.7479], ["Y", 0.6129, 0.4668, 0.6173], ["Ba", 0.4916, 0.7098, 0.572], ["O", 0.0046, 0.8697, 0.7977], ["Y", 0.8982, 0.7166, 0.9374], ["Y", 0.4925, 0.7421, 0.8876], ["O", 0.1491, 0.1104, 0.9788], ["Y", 0.5027, 0.2355, 0.6881], ["Y", 0.0651, 0.7728, 0.446], ["Ba", 0.8587, 0.3997, 0.6905], ["O", 0.5075, 0.1666, 0.9589], ["Ba", 0.3816, 0.7408, 0.7908], ["O", 0.0091, 0.8408, 0.5794], ["Y", 0.5067, 0.5002, 0.9448], ["O", 0.8421, 0.5475, 0.9546], ["O", 0.8797, 0.8511, 0.9795], ["O", 0.3449, 0.7729, 0.8584], ["Ba", 0.9251, 0.6408, 0.6298], ["O", 0.29, 0.7459, 0.5706], ["O", 0.5956, 0.3171, 0.4869], ["O", 0.7876, 0.7315, 0.4379], ["O", 0.4014, 0.3847, 0.4059], ["O", 0.1305, 0.3936, 0.6378], ["Y", 0.9718, 0.4476, 0.9272], ["O", 0.9823, 0.631, 0.8925], ["O", 0.4862, 0.0615, 0.6718], ["O", 0.2457, 0.7212, 0.4353], ["O", 0.8492, 0.0938, 0.7372], ["O", 0.1443, 0.0602, 0.7272], ["O", 0.079, 0.7466, 0.9572], ["O", 0.0829, 0.4135, 0.4851], ["O", 0.9672, 0.569, 0.5676], ["O", 0.3421, 0.0415, 0.9109], ["Ba", 0.7769, 0.9522, 0.4385], ["O", 0.9927, 0.7196, 0.4952], ["O", 0.8272, 0.6478, 0.8203], ["Ba", 0.0235, 0.9761, 0.5197], ["O", 0.7044, 0.5873, 0.5061], ["O", 0.4182, 0.1068, 0.4722], ["O", 0.7278, 0.1593, 0.8041], ["O", 0.3195, 0.2164, 0.696], ["O", 0.5933, 0.6163, 0.4135], ["O", 0.3656, 0.9177, 0.9837], ["O", 0.407, 0.5751, 0.9059], ["Ba", 0.9157, 0.7107, 0.7533], ["Y", 0.1691, 0.8907, 0.7496], ["Y", 0.4499, 0.281, 0.4538], ["O", 0.4865, 0.785, 0.9432], ["Y", 0.1329, 0.6643, 0.6943], ["O", 0.5952, 0.6448, 0.849], ["O", 0.9996, 0.12, 0.8041], ["O", 0.2454, 0.9757, 0.7982], ["Y", 0.2312, 0.4994, 0.7581], ["O", 0.5353, 0.1589, 0.7418], ["Y", 0.6684, 0.7764, 0.8048], ["Ba", 0.8536, 0.7217, 0.543], ["O", 0.6445, 0.3568, 0.7142], ["O", 0.0499, 0.8271, 0.7094], ["O", 0.5536, 0.6277, 0.6338], ["Y", 0.2426, 0.073, 0.4568], ["Y", 0.6297, 0.2362, 0.8483], ["Y", 0.3097, 0.0259, 0.6823], ["O", 0.4711, 0.6471, 0.4978], ["Ba", 0.8886, 0.5248, 0.4714], ["Ba", 0.9865, 0.2248, 0.4552], ["Ba", 0.364, 0.2475, 0.915], ["Y", 0.9241, 0.7759, 0.8527], ["Y", 0.2148, 0.3198, 0.5101], ["O", 0.8624, 0.366, 0.4132], ["O", 0.1422, 0.149, 0.5006], ["O", 0.7648, 0.8599, 0.7623], ["Y", 0.8424, 0.9998, 0.79], ["O", 0.1785, 0.6778, 0.755], ["O", 0.8693, 0.4103, 0.8828], ["O", 0.3874, 0.5004, 0.7841], ["O", 0.0323, 0.5899, 0.4237], ["O", 0.583, 0.6789, 0.76], ["Ba", 0.1605, 0.9509, 0.9331], ["O", 0.6772, 0.4074, 0.8318], ["O", 0.614, 0.8757, 0.4831], ["Y", 0.6269, 0.6991, 0.469], ["O", 0.6916, 0.0029, 0.9484], ["O", 0.5988, 0.61, 0.9816], ["O", 0.5556, 0.9225, 0.8884], ["O", 0.3352, 0.8965, 0.7232], ["Ba", 0.6186, 0.4834, 0.7711], ["Ba", 0.1453, 0.6122, 0.5349], ["Ba", 0.7278, 0.2388, 0.9399], ["O", 0.8688, 0.3266, 0.7598], ["Y", 0.1687, 0.8282, 0.6061], ["Ba", 0.4136, 0.0006, 0.8443], ["O", 0.4877, 0.3883, 0.6511]]}, "definitions": "The barrier for holes is the channel's valence edge less the insulator's, and that for electrons is the insulator's conduction edge less the channel's. By our own rule, the glass's valence edge passes over one filled level for every 20 anions, which in oxides usually puts it 0.2 to 0.7 eV under the highest, and with nitrogen can put it further. Its conduction edge passes over up to as many empty levels that are spread over fewer than ten atoms.", "run_times": ["r²SCAN and HSE06 on the channel's crystal in our DFT code (8 atoms): 28 s on 16 vCPUs (AMD EPYC).", "melt, quench and vibrations of the glass with PET-MAD, 6 runs (90 atoms): 1,698 to 1,797 s each on 4 vCPUs (AMD EPYC).", "r²SCAN relaxation of the glass in our DFT code, 6 runs (90 atoms): 256 to 792 s each on 16 vCPUs (AMD EPYC, Intel Xeon).", "levels of the glass in our DFT code, once with HSE06 and twice with dielectric-dependent PBE0, 6 runs (90 atoms): 210 to 489 s each on 16 vCPUs (AMD EPYC).", "melt and quench of the insulator on the channel with PET-MAD, 10 runs (226 atoms): 480 to 1,167 s each on 16 vCPUs (AMD EPYC, Intel Xeon).", "r²SCAN relaxation of the stack in our DFT code, 10 runs (226 atoms): 223 to 738 s each on 16 vCPUs (AMD EPYC, Intel Xeon)."]}